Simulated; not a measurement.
{"material": "amorphous Al₇₉Ti₂₁ oxide", "nominal_atomic_percent": {"Al": 30.33, "O": 61.61, "Ti": 8.06}, "how_its_cells_were_made": "The learned potential PET-MAD-S 1.6 cooled 6 melts of about 99 atoms (starting temperature 2800 to 3600 K) at 62 to 79 K/ps, with its pressure corrected to DFT's, to 45% of their starting temperature, and then to 300 K in a few ps. VASP, in r²SCAN+rVV10 without spin, then relaxed each glass's atoms and volume at 0 K. Springs kept the hot anions from pairing. So fast a quench leaves more disorder than a real glass has, and the composition may really crystallise or unmix.", "cell": "Number 1 of 6. One cell's values scatter about the glass's.", "atoms_in_the_cell": {"Al": 30, "O": 61, "Ti": 8}, "structure": {"method": "A learned potential's quench, last relaxed in r²SCAN+rVV10 by our DFT code.", "cubic_cell_side_angstrom": 10.155, "positions_angstrom": {"Al": [[6.41, 9.3, 8.67], [4.87, 8.03, 1.45], [1.55, 1.28, 9.44], [8.43, 0.84, 9.91], [6.71, 2.68, 0.83], [3.25, 5.89, 0.07], [7.47, 7.83, 3.57], [1.74, 9.94, 4.96], [5.16, 0.99, 6.47], [2.66, 2.37, 6.55], [4.7, 0.96, 10.03], [1.64, 7.61, 6.51], [1.6, 4.58, 5.46], [8.26, 8.24, 0.47], [1.64, 8.35, 0.61], [9.59, 6.0, 7.18], [2.51, 7.16, 3.47], [9.92, 6.51, 2.38], [9.86, 3.33, 1.05], [6.64, 7.05, 5.99], [10.08, 0.29, 2.25], [1.48, 4.35, 8.78], [4.68, 6.97, 7.71], [6.7, 2.48, 4.03], [6.54, 0.07, 1.69], [2.99, 0.71, 2.05], [2.98, 9.66, 7.77], [3.36, 3.24, 0.63], [6.36, 5.15, 2.73], [9.92, 6.16, 9.82]], "O": [[4.05, 7.92, 3.07], [9.22, 0.14, 6.8], [8.07, 6.58, 9.81], [2.42, 1.3, 7.93], [1.35, 9.38, 6.74], [1.78, 3.81, 7.11], [5.84, 0.96, 4.82], [1.36, 1.52, 5.47], [2.93, 3.36, 5.0], [9.84, 5.12, 1.24], [3.73, 0.04, 6.12], [5.78, 6.46, 1.62], [6.59, 4.33, 8.61], [9.54, 6.07, 4.0], [3.4, 4.87, 1.59], [8.22, 9.33, 9.06], [8.49, 7.57, 2.19], [6.84, 6.25, 4.14], [4.62, 10.13, 1.47], [4.58, 2.58, 6.96], [1.77, 9.37, 9.18], [5.02, 2.66, 0.32], [10.02, 7.59, 7.75], [7.83, 8.42, 5.22], [4.8, 6.24, 9.31], [1.45, 9.98, 1.51], [10.06, 7.92, 0.2], [7.77, 3.95, 3.36], [8.3, 1.56, 4.66], [8.45, 2.55, 0.32], [9.85, 4.92, 8.52], [2.99, 1.39, 0.27], [2.98, 2.51, 2.36], [6.81, 4.41, 1.13], [5.26, 5.74, 6.53], [6.34, 9.09, 3.07], [6.61, 0.91, 10.06], [10.15, 2.14, 2.45], [1.57, 6.04, 9.61], [10.11, 3.77, 5.01], [2.41, 5.49, 4.04], [5.29, 3.89, 3.51], [4.63, 9.94, 8.69], [1.05, 3.02, 10.06], [6.39, 8.65, 0.44], [5.26, 8.15, 5.4], [0.17, 0.0, 3.95], [0.94, 6.03, 6.23], [6.66, 1.73, 2.37], [8.55, 10.06, 1.37], [1.3, 7.33, 2.22], [6.26, 7.79, 7.7], [3.33, 7.68, 0.58], [6.63, 0.32, 7.2], [2.03, 8.12, 4.84], [3.05, 0.14, 3.72], [3.18, 4.22, 9.33], [3.15, 7.74, 7.46], [10.03, 0.82, 9.27], [8.07, 5.89, 6.37], [6.9, 3.49, 5.69]], "Ti": [[10.09, 1.98, 4.41], [4.69, 9.33, 4.27], [8.48, 4.87, 4.74], [7.84, 0.07, 5.76], [5.81, 4.03, 7.01], [3.47, 3.99, 3.34], [6.49, 5.65, 9.97], [10.14, 9.36, 8.17]]}}, "density": {"method": "The volume that VASP's r²SCAN+rVV10 gave after the learned potential's quench.", "known_error": "It was 4% from the measured density (root mean square) in 45 oxide glasses and dense films.", "g_per_cm3": 3.44}, "thermal_conductivity": {"method": "Calculated by the harmonic theory of Allen and Feldman, in r²SCAN+rVV10 without spin, by our plane-wave PAW DFT code. That relaxed the cell's atoms again at its volume, to 0.003 eV/Å, and found its force constants by perturbation theory, at 500 eV and Γ. They were interpolated to 4×4×4 wavevectors, with the long-ranged forces of the Born charges. A mode's diffusivity sums its couplings to the others by the heat flux, and we gave that sum's delta function a Gaussian's standard deviation of 1.5 meV, which is four spacings of the lower half of the modes. The modes have Bose–Einstein statistics, and the structure is frozen at every temperature. Anharmonicity, the long free paths of sound waves, any electrons' heat and a film's interfaces are left out.", "known_error": "It usually reads low, and it failed its check on films. For about 55 bulk oxide glasses at room temperature, it gave a median 0.8 of the measured value, and 0.65 to 1.1 for eight in ten. About a quarter of those were measured as diffusivities, which we multiplied by our own heat capacities. For 19 oxide and nitride films the median was 0.8 too, but that range was 0.5 to 1.6, and it predicted the changes between one laboratory's films no better than assuming none. In–Zn and In–Ga–Zn oxides read 0.45 to 0.75, and no oxide of Hf or Zr could be checked. Other temperatures are nearly unchecked, and the cold values can be much lower still, as Si₃N₄'s was at 100 K.", "at_300_k_w_per_m_k": 1.52, "along_x_y_and_z_at_300_k_w_per_m_k": [1.5, 1.59, 1.46], "by_temperature_w_per_m_k": {"100 K": 0.564, "150 K": 0.906, "200 K": 1.17, "250 K": 1.37, "300 K": 1.52, "400 K": 1.71, "500 K": 1.81, "600 K": 1.88}}, "dielectric_response": {"method": "Perturbation theory in r²SCAN+rVV10 by our DFT code, on a shifted 2×2×2 mesh, with the ions' part from the harmonic modes at Γ. One soft mode can dominate that part in a cell.", "known_error": "These weren't themselves checked against measurements. In 356 oxide cells both constants were a median 2% above those of a method in VASP, whose static constant erred by about 25% against measured oxides. That one was 1.6 to 1.8 times too high for five of nine films with much La or Zr, and only 0.4 to 0.6 of the four highest measured constants, those of Nb₂O₅, SrTa₂O₆, LaLuO₃ and a bismuth borate.", "electronic_dielectric_constant": 3.41, "static_dielectric_constant": 12.6, "mean_born_charges_e": {"Al": 2.97, "O": -2.02, "Ti": 4.3}}, "run_times": ["r²SCAN+rVV10 relaxation, perturbation theory with a field and Allen–Feldman sums in our DFT code (99 atoms): 330 s on 16 vCPUs (AMD EPYC)."]}